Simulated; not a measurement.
{"formula": "KSrBO3", "space_group": "P6_3/mmc", "property": "band gap", "method": {"name": "HSE06, without phonons or spin–orbit coupling, but for the values that name the coupling", "program": "dft", "known_error": "In our tests on crystals other than halides to which it gave 4 to 6 eV, HSE06 missed 14 measured band gaps by 0.4 eV on average, nearly always too narrow, and 28 edges of absorption by as much, either way."}, "structure": {"cell": {"a": 5.619, "c": 6.705}, "sites": [["K", "2c", "1/3", "2/3", 0.25], ["Sr", "2a", 0, 0, 0], ["B", "2d", "1/3", "2/3", 0.75], ["O", "6h", 0.8091, 0.6182, 0.25]], "relaxed_in": "r²SCAN", "starting_structure": "a calculated one from the Alexandria database"}, "values": {"band_gap_eV": 4.54, "gap_type": "direct", "valence_top_at": "Γ", "conduction_bottom_at": "Γ", "least_direct_gap_eV": 4.54, "band_gap_with_spin_orbit_eV": 4.54}, "ground_state": {"method": "r²SCAN", "program": "dft", "energy_above_hull_meV_per_atom": 17, "band_gap_eV": 3.46, "magnetic_order": "none"}, "notes_on_the_results": {"notes": ["Spin–orbit coupling doesn't change the gap in r²SCAN on this structure, and so is taken not to change HSE06's."]}, "run_times": {"this_property": ["HSE06 single point with band energies (12 atoms, 48 k-points, bands at 1 k-point): 10 s on 16 vCPUs (AMD EPYC).", "r²SCAN+SOC single point with band energies (12 atoms, 4×4×4 k-mesh, with a search for the band edges over many further k-points): 6 s on 16 vCPUs (AMD EPYC).", "Together these used 4.3 vCPU-minutes.", "Of these, the runs added for a study of the band edges with spin–orbit coupling (methods run: r²SCAN+SOC) used 96 vCPU-seconds.", "A calculation may also rest on runs that weren't added for it."]}}